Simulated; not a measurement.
{"formula": "PuSe2Br2", "space_group": "P-1", "property": "magnetic ground state among collinear orders", "method": {"name": "r²SCAN+rVV10", "program": "dft", "known_error": "On compounds of Ce, Yb and the actinides in our tests, it told rightly whether a magnet has a net moment or is an antiferromagnet in 29 of 41, and gave moments to 30 of 43 that have no magnetic order."}, "notes": ["The moments are spins alone, and a site's is that within a sphere whose radius is about 0.4 of its atom's shortest bond.", "A label such as Se1 counts that element's sites, in the structure's order.", "The values with spin–orbit coupling rest on a further run, with no atom moved and the spins started along c. All the others leave it out. A small change in an actinide's spin doesn't show that the coupling matters little.", "A partly filled 5f shell has several states in r²SCAN, and a calculation can end in one that is up to 0.1 eV per atom above the lowest, with another gap and another ranking of the magnetic orders.", "The moments on plutonium are the spins alone, without the orbital moment, which opposes the spin and is usually as large or larger. The real moments on plutonium, and their order, may be quite different, or they may vanish. With five 5f electrons plutonium's real moment is about 1 μB at most, and with six it is zero, so a larger spin here doesn't mean a larger real moment.", "r²SCAN puts the filled 5f levels of plutonium too high and the empty ones too low, so the real gap may be much wider than r²SCAN's, as it was by 1.5 to 2 eV in our tests of three dioxides."], "caution": "Some of these results are doubtful; see the notes after them.", "structure": {"cell": {"a": 7.183, "b": 7.445, "c": 7.377, "alpha": 65.9, "beta": 68.05, "gamma": 61.13}, "sites": [["Pu", "2i", 0.1469, 0.201, 0.0018], ["Se", "2i", 0.0769, 0.595, 0.6701], ["Se", "2i", 0.2405, 0.4575, 0.1424], ["Br", "2i", 0.187, 0.969, 0.7506], ["Br", "2i", 0.4209, 0.824, 0.2502]], "relaxed_in": "r²SCAN+rVV10", "starting_structure": "a calculated one from the Open Quantum Materials Database"}, "values": {"magnetic_order": "antiferromagnetic", "kind_of_order_is_decided_in_this_method": true, "net_moment_μB_per_formula_unit": 0.0, "site_moments_μB": {"Pu": [4.31, -4.31], "Se1": [0.11, -0.11], "Se2": [0.12, -0.12], "Br1": [0.04, -0.04], "Br2": [0.04, -0.04]}, "with_spin_orbit": {"sizes_of_spin_moments_μB": {"Pu": 4.08}}, "without_it_on_the_same_k_points": {"sizes_of_spin_moments_μB": {"Pu": 4.31}}, "list_of_orders": [{"order": "the ground state's order (spins opposed in none of the Pu–Pu pairs at 3.89 Å, none at 4.43 Å, none at 4.47 Å and all at 6.64 Å)", "energy_meV_per_magnetic_atom": -3.3}, {"order": "spins opposed in none of the Pu–Pu pairs at 3.89 Å, none at 4.43 Å, all at 4.47 Å and all at 6.64 Å", "energy_meV_per_magnetic_atom": -0.7}, {"order": "parallel spins", "energy_meV_per_magnetic_atom": 0}, {"order": "spins opposed in none of the Pu–Pu pairs at 3.89 Å, all at 4.43 Å, none at 4.47 Å and none at 6.64 Å", "energy_meV_per_magnetic_atom": 1.7}, {"order": "spins opposed in all of the Pu–Pu pairs at 3.89 Å, none at 4.43 Å, none at 4.47 Å and none at 6.64 Å", "energy_meV_per_magnetic_atom": 8.1}]}, "ground_state": {"method": "r²SCAN+rVV10", "program": "dft", "energy_above_hull_meV_per_atom": 44}, "notes_on_the_results": {"notes": ["By their coarse meshes of k-points, the list's energies can be several meV off.", "Spins are parallel out to 4.47 Å, and opposed in all of the Pu–Pu pairs at 6.63 Å and in none at 7.18 Å. The spins form alternating (001) layers, 6.6 Å apart.", "This is the lowest state found from 22 collinear starts. The list's distances and energies, per Pu, are from rougher runs with fewer k-points, on the structure relaxed from parallel spins. With the two compared states relaxed and with the full k-points, this state lies 3.4 meV per Pu below parallel spins. The list leaves out further states, from +2.1 up."]}}